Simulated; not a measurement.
{"formula": "SnO2", "space_group": "P4_2/mnm", "property": "effective masses", "method": {"name": "r²SCAN without spin–orbit coupling or phonons, as the bare bands' conductivity masses, averaged over each edge's carriers at 300 K", "program": "The DFT code and BoltzTraP2 26.3.1", "known_error": "In our tests against HSE06 with spin–orbit coupling, r²SCAN's mean masses were 8% off for the electrons of 12 semiconductors and 13% off for the holes of nine, which were mostly too light."}, "notes": ["A carrier's mass is the harmonic mean over directions.", "The distance to the next band is the least at one k-point, among the states within 0.1 eV of the edge.", "The remaining notes are on the crystal's structure and ground state.", "The gap of an oxide of Zn, Cd, In or tetravalent Sn in r²SCAN is often half the real one."], "structure": {"cell": {"a": 4.76, "c": 3.201}, "sites": [["Sn", "2a", 0, 0, 0], ["O", "4f", 0.3059, 0.3059, 0]], "relaxed_in": "r²SCAN", "starting_structure": "a calculated one from the Materials Project"}, "values": {"electron_mass_mₑ": 0.22, "electron_masses_by_direction_mₑ": {"in the ab plane": 0.24, "along c": 0.2}, "electron_density_of_states_mass_mₑ": 0.22, "effective_density_of_conduction_states_at_300_K_per_cm3": 2.6e+18, "conduction_bottom_at": "Γ", "distance_to_the_next_conduction_band_eV": 4.9, "hole_mass_mₑ": 1.6, "hole_masses_by_direction_mₑ": {"in the ab plane": 1.4, "along c": 1.9}, "hole_density_of_states_mass_mₑ": 1.5, "effective_density_of_valence_states_at_300_K_per_cm3": 4.7e+19, "valence_top_at": "Γ", "distance_to_the_next_valence_band_eV": 0.63}, "measured": ["The measured electron mass is 0.234 mₑ, along c, the longitudinal mass, by cyclotron resonance (Button et al., Physical Review B, 1971).", "The measured electron mass is 0.299 mₑ, in the basal plane, the transverse mass, by cyclotron resonance (Button et al., Physical Review B, 1971).", "Measured: electron mass 0.3 m_e (density-of-states).", "Measured: electron mass 0.3 m_e (in the basal plane, directional mass).", "Measured: electron mass 0.23 m_e (along c, directional mass).", "Measured: electron mass 0.234 m_e (rutile, single crystal, 7e+15 carriers per cm³, along c).", "Measured: electron mass 0.299 m_e (rutile, single crystal, 7e+15 carriers per cm³, in the basal plane).", "Measured: electron mass 0.23 m_e (along c)."], "ground_state": {"method": "r²SCAN", "program": "dft", "energy_above_hull_meV_per_atom": 0, "magnetic_order": "none"}, "notes_on_the_results": {"notes": ["The remaining notes are on the crystal's structure and ground state.", "The crystal's relaxation began in space group Pnnm with 6 atoms in the primitive cell, and ended within 0.03 Å of the higher symmetry of space group P4_2/mnm."]}, "run_times": {"this_property": ["r²SCAN single point with band energies, 6 runs (6 atoms, 128 k-points): from 6 s (bands at 86 k-points) to 10 s (bands at 320 k-points) on 4 vCPUs, summing to 49 s.", "BoltzTraP2, band interpolation and Boltzmann transport (6 atoms, 2 bands, 332 irreducible k-points): 25 s on 4 vCPUs (AMD EPYC).", "Together these used 4.9 vCPU-minutes."]}}